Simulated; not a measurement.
{"series": "recombinative desorption, as the site's atoms change (reaction: H* + H* → H₂(g); crystal: Si; face: (110); cover of the other sites: H; site: two top atoms that face each other across a trough)", "what_changes": "the site's atoms", "about": "These values are gathered from the members' own records, and the series may have further members that aren't given here. A pair of members is compared in the methods that have both. The methods disagree on it if two put it in opposite orders, each by more than any stated margin, and it's otherwise too close to tell if one is within that margin. Signs are counted likewise. A percentage is null where the mean size is within the margin. Agreement between methods doesn't show that they're right.", "quantities": [{"quantity": "the barrier from the lowest earlier minimum on the surface to the saddle, in eV", "methods_and_checks": ["Plane-wave PAW DFT on slabs in the DFT code, with no zero-point terms. A learned potential proposed the structures, r²SCAN+rVV10 converged them, and any other method is a single point on those. This sort of step missed our check against measurements. Against 6 measured barriers to the desorption of H₂ from Si, Ge and diamond, and of HCl and HBr from Ge, with zero-point terms added and the lowest of our mechanisms for each, r²SCAN+rVV10 was off by 0.33 eV on average (15% of their mean size), and too high in 4. On the same structures the error was 0.34 eV (15%) in HSE06-D3(BJ), 0.43 eV (19%) in rev-vdW-DF2, 0.49 eV (21%) in RPBE. Of 8 differences over 0.3 eV between those cases, r²SCAN+rVV10 had the right sign in 8, and was off by 0.63 eV (39%) on average. Most of the references rest on desorption peaks with an assumed prefactor, and are uncertain by about 15%. The largest misses, on diamond, are each for one mechanism. RPBE has no dispersion term, so can put a state that dispersion binds, as it does a large adsorbed molecule, far too high. The methods' agreement is therefore also counted without it."], "members": [{"member": "at two top atoms that face each other across a trough (Ge–H and Ge–H)", "r²SCAN+rVV10": 1.84, "HSE06-D3(BJ)": 1.85, "rev-vdW-DF2": 1.69, "RPBE": 1.68}, {"member": "at two top atoms that face each other across a trough (Si–H and Ge–H)", "r²SCAN+rVV10": 2.1, "HSE06-D3(BJ)": 2.1, "rev-vdW-DF2": 2.0, "RPBE": 1.99}, {"member": "at two top atoms that face each other across a trough (Si–H and Si–H)", "r²SCAN+rVV10": 2.37, "HSE06-D3(BJ)": 2.35, "rev-vdW-DF2": 2.3, "RPBE": 2.29}], "agreement": {"margin": 0.03, "all methods but RPBE": {"on_each_member's_sign": {"agree": 3, "disagree": 0}, "on_each_pair's_order": {"agree": 3, "disagree": 0}}, "all methods": {"on_each_member's_sign": {"agree": 3, "disagree": 0}, "on_each_pair's_order": {"agree": 3, "disagree": 0}}, "HSE06-D3(BJ) against r²SCAN+rVV10": {"on_each_member's_sign": {"agree": 3, "disagree": 0}, "on_each_pair's_order": {"agree": 3, "disagree": 0}, "mean_difference": -0.00333, "mean_absolute_difference_as_percent_of_the_mean_size": 0.5, "mean_absolute_difference_in_changes_between_members_as_percent_of_their_mean_size": 5.7}, "rev-vdW-DF2 against r²SCAN+rVV10": {"on_each_member's_sign": {"agree": 3, "disagree": 0}, "on_each_pair's_order": {"agree": 3, "disagree": 0}, "mean_difference": -0.107, "mean_absolute_difference_as_percent_of_the_mean_size": 5.1, "mean_absolute_difference_in_changes_between_members_as_percent_of_their_mean_size": 15.1}, "RPBE against r²SCAN+rVV10": {"on_each_member's_sign": {"agree": 3, "disagree": 0}, "on_each_pair's_order": {"agree": 3, "disagree": 0}, "mean_difference": -0.117, "mean_absolute_difference_as_percent_of_the_mean_size": 5.5, "mean_absolute_difference_in_changes_between_members_as_percent_of_their_mean_size": 15.1}}}, {"quantity": "the largest rise on the whole way from the reactants to the products, any desorption included, in eV", "methods_and_checks": ["Plane-wave PAW DFT on slabs in the DFT code, with no zero-point terms. A learned potential proposed the structures, r²SCAN+rVV10 converged them, and any other method is a single point on those. This sort of step missed our check against measurements. Against 6 measured barriers to the desorption of H₂ from Si, Ge and diamond, and of HCl and HBr from Ge, with zero-point terms added and the lowest of our mechanisms for each, r²SCAN+rVV10 was off by 0.33 eV on average (15% of their mean size), and too high in 4. On the same structures the error was 0.34 eV (15%) in HSE06-D3(BJ), 0.43 eV (19%) in rev-vdW-DF2, 0.49 eV (21%) in RPBE. Of 8 differences over 0.3 eV between those cases, r²SCAN+rVV10 had the right sign in 8, and was off by 0.63 eV (39%) on average. Most of the references rest on desorption peaks with an assumed prefactor, and are uncertain by about 15%. The largest misses, on diamond, are each for one mechanism. RPBE has no dispersion term, so can put a state that dispersion binds, as it does a large adsorbed molecule, far too high. The methods' agreement is therefore also counted without it."], "members": [{"member": "at two top atoms that face each other across a trough (Ge–H and Ge–H)", "r²SCAN+rVV10": 1.84, "HSE06-D3(BJ)": 1.85, "rev-vdW-DF2": 1.69, "RPBE": 1.68}, {"member": "at two top atoms that face each other across a trough (Si–H and Ge–H)", "r²SCAN+rVV10": 2.1, "HSE06-D3(BJ)": 2.1, "rev-vdW-DF2": 2.0, "RPBE": 1.99}, {"member": "at two top atoms that face each other across a trough (Si–H and Si–H)", "r²SCAN+rVV10": 2.37, "HSE06-D3(BJ)": 2.35, "rev-vdW-DF2": 2.3, "RPBE": 2.29}], "agreement": {"margin": 0.03, "all methods but RPBE": {"on_each_member's_sign": {"agree": 3, "disagree": 0}, "on_each_pair's_order": {"agree": 3, "disagree": 0}}, "all methods": {"on_each_member's_sign": {"agree": 3, "disagree": 0}, "on_each_pair's_order": {"agree": 3, "disagree": 0}}, "HSE06-D3(BJ) against r²SCAN+rVV10": {"on_each_member's_sign": {"agree": 3, "disagree": 0}, "on_each_pair's_order": {"agree": 3, "disagree": 0}, "mean_difference": -0.00333, "mean_absolute_difference_as_percent_of_the_mean_size": 0.5, "mean_absolute_difference_in_changes_between_members_as_percent_of_their_mean_size": 5.7}, "rev-vdW-DF2 against r²SCAN+rVV10": {"on_each_member's_sign": {"agree": 3, "disagree": 0}, "on_each_pair's_order": {"agree": 3, "disagree": 0}, "mean_difference": -0.107, "mean_absolute_difference_as_percent_of_the_mean_size": 5.1, "mean_absolute_difference_in_changes_between_members_as_percent_of_their_mean_size": 15.1}, "RPBE against r²SCAN+rVV10": {"on_each_member's_sign": {"agree": 3, "disagree": 0}, "on_each_pair's_order": {"agree": 3, "disagree": 0}, "mean_difference": -0.117, "mean_absolute_difference_as_percent_of_the_mean_size": 5.5, "mean_absolute_difference_in_changes_between_members_as_percent_of_their_mean_size": 15.1}}}, {"quantity": "the reaction energy, in eV", "methods_and_checks": ["Plane-wave PAW DFT on slabs in the DFT code, with no zero-point terms. A learned potential proposed the structures, r²SCAN+rVV10 converged them, and any other method is a single point on those. This sort of step missed our check against measurements. Against 6 measured barriers to the desorption of H₂ from Si, Ge and diamond, and of HCl and HBr from Ge, with zero-point terms added and the lowest of our mechanisms for each, r²SCAN+rVV10 was off by 0.33 eV on average (15% of their mean size), and too high in 4. On the same structures the error was 0.34 eV (15%) in HSE06-D3(BJ), 0.43 eV (19%) in rev-vdW-DF2, 0.49 eV (21%) in RPBE. Of 8 differences over 0.3 eV between those cases, r²SCAN+rVV10 had the right sign in 8, and was off by 0.63 eV (39%) on average. Most of the references rest on desorption peaks with an assumed prefactor, and are uncertain by about 15%. The largest misses, on diamond, are each for one mechanism. RPBE has no dispersion term, so can put a state that dispersion binds, as it does a large adsorbed molecule, far too high. The methods' agreement is therefore also counted without it."], "members": [{"member": "at two top atoms that face each other across a trough (Ge–H and Ge–H)", "r²SCAN+rVV10": 1.74, "HSE06-D3(BJ)": 1.8, "rev-vdW-DF2": 1.59, "RPBE": 1.42}, {"member": "at two top atoms that face each other across a trough (Si–H and Ge–H)", "r²SCAN+rVV10": 2.01, "HSE06-D3(BJ)": 2.06, "rev-vdW-DF2": 1.91, "RPBE": 1.73}, {"member": "at two top atoms that face each other across a trough (Si–H and Si–H)", "r²SCAN+rVV10": 2.28, "HSE06-D3(BJ)": 2.32, "rev-vdW-DF2": 2.23, "RPBE": 2.05}], "agreement": {"margin": 0.03, "all methods but RPBE": {"on_each_member's_sign": {"agree": 3, "disagree": 0}, "on_each_pair's_order": {"agree": 3, "disagree": 0}}, "all methods": {"on_each_member's_sign": {"agree": 3, "disagree": 0}, "on_each_pair's_order": {"agree": 3, "disagree": 0}}, "HSE06-D3(BJ) against r²SCAN+rVV10": {"on_each_member's_sign": {"agree": 3, "disagree": 0}, "on_each_pair's_order": {"agree": 3, "disagree": 0}, "mean_difference": 0.05, "mean_absolute_difference_as_percent_of_the_mean_size": 2.5, "mean_absolute_difference_in_changes_between_members_as_percent_of_their_mean_size": 3.7}, "rev-vdW-DF2 against r²SCAN+rVV10": {"on_each_member's_sign": {"agree": 3, "disagree": 0}, "on_each_pair's_order": {"agree": 3, "disagree": 0}, "mean_difference": -0.1, "mean_absolute_difference_as_percent_of_the_mean_size": 5.0, "mean_absolute_difference_in_changes_between_members_as_percent_of_their_mean_size": 18.5}, "RPBE against r²SCAN+rVV10": {"on_each_member's_sign": {"agree": 3, "disagree": 0}, "on_each_pair's_order": {"agree": 3, "disagree": 0}, "mean_difference": -0.277, "mean_absolute_difference_as_percent_of_the_mean_size": 13.8, "mean_absolute_difference_in_changes_between_members_as_percent_of_their_mean_size": 16.7}}}]}